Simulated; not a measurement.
{"formula": "U2Nb3Ge4", "space_group": "Pnma", "property": "Bader charges", "method": {"name": "r²SCAN, with Bader's analysis of the density", "program": "our DFT code", "known_error": "In our tests on over 100 crystals, our DFT code's and VASP's mean charges of an element differed by 0.01 e in the median, and by about 0.3 e at most, in perchlorates, where our DFT code's match a calculation with all the electrons."}, "notes": ["Sites are numbered by element in the order of the structure's list, and are given only where an element's atoms differ by 0.05 e or more.", "A Bader charge is not an oxidation state: in a salt it's usually smaller, and in an alloy it also counts how the atoms share the space.", "Our own script averages the atoms' charges, and gives any maximum of the density on a bond between two like atoms of a non-metal or metalloid to those atoms.", "Electrons between the atoms, as in an electride, count as an atom's unless the density has a maximum there.", "The values leave out spin–orbit coupling.", "The remaining notes are on the crystal's structure and ground state.", "A partly filled 5f shell has several states in r²SCAN, and a calculation can end in one that is up to 0.1 eV per atom above the lowest, with another gap and another ranking of the magnetic orders. In our tests, r²SCAN's volumes for metals with moments on uranium ran from 4% too small to 7% too large.", "DFT can miss strong correlation in the 5f bands of uranium, so the real states at the Fermi level may be quite different.", "r²SCAN can give a metal moments that are too large, or that the real one lacks, and can choose the wrong order."], "caution": "The crystal's structure or ground state is in some doubt; see the notes after the results.", "values": {"mean_charges_e": {"U": 1.25, "Nb": 0.79, "Ge": -1.22}, "charges_of_unlike_sites_e": {"Nb1": 0.74, "Nb2": 0.81, "Ge1": -1.19, "Ge2": -1.17, "Ge3": -1.25}, "mean_basin_volumes_Å3": {"U": 21.4, "Nb": 16.3, "Ge": 20.1}}, "structure": {"cell": {"a": 7.032, "b": 13.566, "c": 7.222}, "sites": [["U", "8d", 0.0045, 0.0926, 0.1678], ["Nb", "4c", 0.1668, 0.25, 0.5064], ["Nb", "8d", 0.1615, 0.6253, 0.3282], ["Ge", "4c", 0.0411, 0.25, 0.8712], ["Ge", "4c", 0.3051, 0.25, 0.134], ["Ge", "8d", 0.1688, 0.0441, 0.5398]], "relaxed_in": "r²SCAN", "starting_structure": "a calculated one from the Materials Project"}, "ground_state": {"method": "r²SCAN", "program": "our DFT code", "energy_above_hull_meV_per_atom": 0, "magnetic_order": "antiferromagnetic"}, "notes_on_the_results": {"notes": ["The remaining notes are on the crystal's structure and ground state.", "The ground state's moments on uranium are the spins alone, without the orbital moments that spin–orbit coupling brings. The real moments on uranium, and their order, may be quite different, and in many such metals they vanish."]}, "run_times": {"this_property": ["Our DFT code, r²SCAN single point with Bader charges (36 atoms, 144 k-points, spin-polarised): 28 min on 16 vCPUs (Intel Xeon)."]}}